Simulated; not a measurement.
{"formula": "CaCuSF", "space_group": "P4/nmm", "property": "lattice thermal conductivity", "of": {"temperature_K": 600}, "method": {"name": "the phonons' Boltzmann equation with three-phonon, four-phonon and isotope scattering, and wave-like tunnelling between branches, on forces from r²SCAN", "program": "The DFT code, phono3py 4.13 and FourPhonon 1.3, with our own scripts for the force constants", "known_error": "In our tests near 300 K, some in PBEsol, crystals that were too anharmonic for this method or had imaginary modes came out at 0.3 to 4 times the measured value."}, "notes": ["The crystal is taken as perfectly ordered, and any mixing of its elements on one kind of site, as in a solid solution, would usually lower the conductivity, and greatly if their masses differ widely.", "Wavevectors q are in the reciprocal axes of the conventional cell.", "The remaining notes are on the crystal's structure and ground state.", "r²SCAN puts Cu's and Ag's filled d levels too high, so such a compound's gap is typically 0.6 to 1.1 eV too narrow, and can close."], "caution": "Some of these results are doubtful; see the notes after them.", "values": {"conductivity_W_per_m_K": null}, "structure": {"origin_choice": 2, "cell": {"a": 3.784, "c": 8.382}, "sites": [["Ca", "2c", 0.25, 0.25, 0.3402], ["Cu", "2a", 0.75, 0.25, 0], ["S", "2c", 0.25, 0.25, 0.8247], ["F", "2b", 0.75, 0.25, 0.5]], "relaxed_in": "r²SCAN", "starting_structure": "a calculated one, made by putting other elements into a structure from the Materials Project or the Crystallography Open Database and relaxing it with the learned potential PET-OMat"}, "ground_state": {"method": "r²SCAN", "program": "dft", "energy_above_hull_meV_per_atom": 3, "magnetic_order": "none"}, "notes_on_the_results": {"notes": ["The conductivity isn't settled, since in displacements as large as thermal motion's at 600 K the cubic forces are 31.9% of the harmonic ones, and we trust force constants of the lattice at rest only up to 30%. The fitted force constants give no imaginary phonon.", "Its phonons' widths are on average 21.0% of their frequencies, counting none as over 100%, where we trust this perturbation theory only up to 8%. Without four-phonon scattering, whose calculated rates are unsure once they are so high, the mean width would be 9.7%. The solution itself came to 1.08 W/(m K), as a mean over directions. That and the figures below may be far off, and count as no values. In our tests, crystals that were too anharmonic mostly came out at 0.4 to 0.9 times their measured conductivities, but CuI at 4 times. The force constants were fitted to the forces in 90 randomly displaced supercells, with Born charges found by perturbation theory with r²SCAN.", "By direction, the solution came to 1.31 W/(m K) in the plane of a and b, and 0.62 along c.", "The heat capacity is 2.70 MJ/(m³ K). In displacements as large as classical thermal motion's, the cubic forces are 32% of the harmonic ones. The strongest bonds set that figure, which says little of a loosely held atom. Over all the modes, most of which carry little heat, the phonons' widths are on average 21.0% of their frequencies, and would be 9.7% without four-phonon scattering. Four-phonon collisions make 33% of the scattering of those that carry the heat.", "Half of the heat is carried by phonons below 141 cm⁻¹, and nine tenths below 341, in a spectrum that reaches 452. Half is carried by free paths of over 1.1 nm, in modes that hold 5.2% of the heat capacity. Half is carried by phonons that are faster than 2.3 km/s, and half by those that live longer than 0.50 ps. These medians follow whichever modes still carry the heat, so more scattering can raise them. Those figures are of the mean over directions. In the worst one, half of the heat is carried by modes that hold 0.08% of the heat capacity, and the carriers' velocities have a median component that way of 2.4 km/s, and their lifetimes a median of 3.3 ps. In the best, those are 4.5%, 1.8 km/s and 0.46 ps.", "By frequency, in steps of 50 cm⁻¹ from zero, the shares of the heat are 28, 9, 16, 12, 8, 9, 8 and 8%, with 1% above 400. By branch, counted from the lowest at each wavevector, the first 6 carry 10, 15, 10, 1, 1 and 0%, and the other 18 together 62%.", "These are the 8 modes with the largest shares of the heat on this mesh of 1,183 wavevectors, each with its number of equivalent wavevectors, its frequency, speed and lifetime, and their joint share: branch 3 at q = (0, 0, 1/7), ×2, 29 cm⁻¹, 5.0 km/s, 10 ps, 3.2%; branch 2 at q = (1/13, 0, 1/7), ×8, 26 cm⁻¹, 2.8 km/s, 7.9 ps, 3.2%; branch 3 at q = (1/13, 0, 0), ×4, 39 cm⁻¹, 5.0 km/s, 3.0 ps, 2.4%; branch 2 at q = (1/13, 0, 0), ×4, 21 cm⁻¹, 3.1 km/s, 6.5 ps, 2.0%; branch 1 at q = (1/13, 1/13, 1/7), ×8, 31 cm⁻¹, 2.7 km/s, 4.9 ps, 1.6%; branch 3 at q = (1/13, 0, 1/7), ×8, 47 cm⁻¹, 4.3 km/s, 1.7 ps, 1.6%; branch 1 at q = (1/13, 0, 1/7), ×8, 24 cm⁻¹, 2.6 km/s, 3.6 ps, 1.2%; branch 24 at q = (1/13, 0, 1/7), ×8, 398 cm⁻¹, 9.8 km/s, 0.37 ps, 1.2%. The modes nearest Γ also stand for the longer waves that the mesh misses, so their shares, and those of the lowest frequencies, depend on the mesh. The four-phonon rates are sampled at random, so the lifetime and share of a mode that is scattered mostly that way can be far off.", "It would be 47% higher without four-phonon scattering, the same with one isotope of each element, and 1% lower by relaxation times, which treat every collision as resisting the flow. Tunnelling between modes gives 33% of it, or 0.36 W/(m K), which is left out of the shares of the heat above. Our own correction for the longest sound waves, which phono3py's mesh samples poorly, gives 5% of the conductivity. In grains of 100 nm, whose walls scatter every phonon, it is 1.04 W/(m K), or 96% as much. That includes 0.36 W/(m K) of tunnelling, which was calculated again with the walls' scattering added to the modes' widths. Of the heat in those grains, tunnelling aside, half is carried below 148 cm⁻¹ and nine tenths below 345, and the lowest three branches carry 32%. With tunnelling, the conductivity within such a grain is 1.28 W/(m K) along a, 1.28 along b and 0.57 along c. Tunnelling isn't calculated again for the mean values without four-phonon scattering and with one isotope of each element, but is held at 0.36 W/(m K).", "By the fitted force constants, the lowest optical mode at Γ is 73 cm⁻¹, moving the atoms mostly perpendicular to c, with 54% of its kinetic energy on Cu, 30% on Ca and 15% on F; and the lowest mode of the waves that double the cell, at Z, is 46 cm⁻¹, moving the atoms mostly perpendicular to c, with 88% of its kinetic energy on Cu and 11% on S. A mode can be low because its atoms are heavy, so these shares needn't show which atom is held most loosely.", "At 600 K its phonons are strongly damped. Heat then also shifts their frequencies, which is left out, and can change the value by a third or more.", "A separate calculation of its harmonic spectrum, by frozen waves, found no imaginary mode at its own wavevectors."]}, "run_times": {"this_property": ["Drawing of randomly displaced supercells: 1 s on 4 vCPUs (AMD EPYC).", "r²SCAN single point, 94 runs: from 9 s (24 atoms, 12 k-points) to 19 s (40 atoms, 2×2×2 k-mesh) on 4 vCPUs (AMD EPYC), summing to 24 min.", "r²SCAN DFPT permittivity and Born charges with their ground state (8 atoms, 128 k-points, further k-points of its own for the field's response): 44 s on 4 vCPUs (AMD EPYC).", "phono3py and FourPhonon, phonon Boltzmann transport with three-phonon scattering and randomly sampled four-phonon processes, after a fit of force constants to given forces (8 atoms, 1,183 three-phonon q-points): 1.9 min on 16 vCPUs (Intel Xeon).", "Together these used 2.1 vCPU-hours."]}}